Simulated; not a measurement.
{"formula": "Ba5SrO6", "space_group": "C2/m", "property": "point defect", "of": {"defect": "Cl on O's site", "site": ["O", "8j", 0.2415, 0.3398, 0.7439]}, "method": {"name": "HSE06 supercell at one k-point, with the atoms held where r²SCAN left them after a search in PBEsol, and corrected for its size", "program": "VASP 6.6.1, with our DFT code for the band gap and the permittivities, and pydefect 0.10.1 for the correction", "known_error": "Twenty donors' levels were 0.13 eV from measured ones on average, but the eight deeper than 0.1 eV were 0.3 off and the worst 1.2."}, "notes": ["Charges from +1 to −1 were calculated, in a supercell of 48 atoms whose images lie 10.3 Å apart. There, at one mean-value k-point, away from Γ, VASP relaxed eleven defect structures with PBEsol, and then, with r²SCAN, the best at each charge that the defect held. A relaxation stops, often at its first step in the second functional, once it is predicted to gain under 4 meV more in the first or 8 meV in the second, and that gain is counted. One that runs out of steps may have up to 50 meV left. The size correction (after Kumagai and Oba) uses a static permittivity of 47 to 50 by axis. Of two sites it is on the one that is lowest at a charge of +1, by 0.01 eV in PBEsol. Its other charges were started only there, and on another site its levels may differ.", "Only the nearest neighbours are listed, so longer bonds may be left out.", "The remaining notes are on the crystal's structure and ground state.", "The gap in r²SCAN is typically 20 to 30% too narrow, by our tests."], "caution": "Some of these results are doubtful; see the notes after them.", "structure": {"cell": {"a": 6.717, "b": 11.636, "c": 6.706, "beta": 109.49}, "sites": [["Ba", "2a", 0, 0, 0], ["Ba", "4g", 0, 0.3355, 0], ["Ba", "4h", 0, 0.1672, 0.5], ["Sr", "2d", 0, 0.5, 0.5], ["O", "4i", 0.2611, 0, 0.7452], ["O", "8j", 0.2415, 0.3398, 0.7439]], "relaxed_in": "r²SCAN", "starting_structure": "a calculated one from the Alexandria database"}, "values": {"host_band_gap_eV": 3.48, "stable_charges": [1, 0], "transition_levels": [{"charges": "+1/0", "above_valence_band_eV": 3.48, "below_conduction_band_eV": 0.0, "kind": "shallow donor"}]}, "ground_state": {"method": "r²SCAN", "program": "our DFT code", "energy_above_hull_meV_per_atom": 13, "magnetic_order": "none"}, "notes_on_the_results": {"notes": ["VASP then ran HSE06 on two of the defect's structures and on the perfect cell, with the atoms held. Those are the states that were stable in r²SCAN or might become so, and the hybrid hasn't tested any other charge. The valence-band top is the perfect cell's highest level, moved by r²SCAN's step from its k-point to the true top, and the gap of 3.5 eV is HSE06's by our DFT code.", "As the Fermi level rises through the gap, the defect's charge goes from +1 to 0. (+1/0) is shallow: no deeper state of its electron was found, and a hydrogen-like model with a calculated band mass of 0.48 free-electron masses binds it by under 0.01 eV. No negative state was found to be stable in the gap.", "Counting from the valence-band top, the study from r²SCAN's energies, in the same gap, has (+1/0) shallow, under 0.01 eV from the conduction-band bottom by a hydrogen-like model.", "At a charge of +1, it has 1 Sr at 2.85 Å and 5 Ba at 2.99 to 3.07 Å, where O had 1 Sr at 2.65 Å and 5 Ba at 2.73 to 2.85 Å.", "In HSE06 some of the charge is in a band at a charge of 0, so that state is left out.", "At a charge of −1 the extra electrons spread widely from each of the search's usual starting structures that settled in PBEsol, whose conduction band lies too low. So four distorted starting structures were relaxed again at a k-point where that band lies 0.42 eV higher. None gave a settled structure with those electrons localised in the gap. A DX centre isn't ruled out.", "These further numbers aren't settled. A state at a charge of 0 isn't counted, since some of the charge is in a band. If it is counted, then by HSE06's own states, at +1 and 0, (+1/0) lies 0.18 eV inside the conduction band. The energy of so spread an electron depends on the cell. At its one k-point, the perfect crystal's lowest empty level lies 0.42 eV above the conduction-band bottom, and the electron gains up to 0.13 eV by exchange with itself.", "A shallow level's depth isn't the hybrid's own, since the model takes its mass and permittivity from the study in r²SCAN. HSE06 often makes so wide a gap too narrow, by a few tenths of an eV or, in the widest, by over 2 eV, so levels may lie further from one edge or both than is given, and one just inside the true gap may be missed."]}, "run_times": {"this_property": ["Our DFT code, r²SCAN single point (12 atoms, 36 k-points): 8 s on 4 vCPUs (Intel Xeon 6975P-C).", "Our DFT code, HSE06 single point with band energies (12 atoms, 36 k-points, bands at 1 k-point): 40 s on 16 vCPUs (AMD EPYC).", "Our DFT code, r²SCAN single point with band energies (12 atoms, 100 k-points, bands at 4 k-points): 15 s on 4 vCPUs (Intel Xeon Platinum 8124M).", "Our DFT code, r²SCAN DFPT Γ-point phonons, permittivity and Born charges with their ground state (12 atoms, 4×4×4 k-mesh, further k-points of its own for the field's response): 95 s on 4 vCPUs (Intel Xeon 6975P-C).", "pydefect, finite-size charge corrections, 11 runs: 2 s each on 4 vCPUs (AMD EPYC), summing to 22 s.", "Its runs, timed or not, include those on the perfect crystal, and the semilocal search for the defect's structures."]}}